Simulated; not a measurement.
{"formula": "KInSe2", "space_group": "C2/c", "property": "relaxed structure and ground state", "method": {"name": "vdW-DF2", "program": "VASP 6.6.1", "in_general": "The crystal is relaxed with density functional theory in VASP, a plane-wave PAW code, using vdW-DF2, a nonlocal van der Waals functional, with spin. DFT starts from a learned potential's guess (PET-MAD or PET-OMat) where that lies near the starting structure, and from the starting structure too where the guess goes far. A few collinear magnetic orders are tried wherever a moment survives, and the relaxation keeps the starting symmetry unless such an order lowers it. All this is at 0 K, for perfectly ordered crystals, without zero-point energy, spin–orbit coupling or a Hubbard U. VASP gives the energies, forces and stresses, and our own optimiser moves the atoms and the cell, with the stress corrected for the finite cutoff."}, "structure": {"cell": {"a": 11.92, "b": 11.86, "c": 15.98, "beta": 100.07}, "sites": [["K", "8f", 0.0179, 0.171, 0.3852], ["K", "8f", 0.2067, 0.4505, 0.1225], ["In", "8f", 0.1018, 0.189, 0.6517], ["In", "8f", 0.1449, 0.4379, 0.8465], ["Se", "4e", 0, 0.4179, 0.25], ["Se", "4e", 0, 0.9462, 0.25], ["Se", "8f", 0.0251, 0.3355, 0.952], ["Se", "8f", 0.1865, 0.0442, 0.549], ["Se", "8f", 0.2373, 0.1921, 0.2469]], "relaxed_in": "vdW-DF2", "starting_structure": "a measured one from the Crystallography Open Database", "before_relaxation": {"space_group": "C2/c", "cell": {"a": 11.414, "b": 11.41, "c": 15.586, "beta": 100.6}, "sites": [["K", "8f", 0.0329, 0.1867, 0.3866], ["K", "8f", 0.2174, 0.4385, 0.1175], ["In", "8f", 0.1005, 0.1884, 0.656], ["In", "8f", 0.1477, 0.4368, 0.8438], ["Se", "4e", 0, 0.425, 0.25], ["Se", "4e", 0, 0.9499, 0.25], ["Se", "8f", 0.0493, 0.3126, 0.9466], ["Se", "8f", 0.2007, 0.0619, 0.5547], ["Se", "8f", 0.2372, 0.1881, 0.2497]]}}, "values": {"volume_Å3_per_atom": 34.75, "density_g_per_cm3": 3.73, "formation_energy_eV_per_atom": -0.951, "band_gap_eV": 1.01, "least_direct_gap_eV": 1.01, "magnetic_order": "none"}, "measured": ["Measured at an unlisted temperature: a = 11.414 Å, b = 11.410 Å, c = 15.586 Å and β = 100.60° (Hua Hsueh Hsueh Pao 58, 1005, 2000; COD 1526917). The relaxed volume is 11.5% larger. In the measured cell, the relaxed fractional coordinates put the farthest atom 0.40 Å from its measured place."], "notes_on_the_results": {"notes": ["Relaxed KInSe₂: space group C2/c, 32 atoms in the primitive cell, 34.75 Å³ per atom, 3.73 g/cm³", "Neighbours: K1 has 7 Se at 3.36 to 3.80 Å. K2 has 7 Se at 3.40 to 3.79 Å. In1 and In2 have 4 Se at 2.68 to 2.71 Å [InSe₄ tetrahedron, angles 102 to 119°]. Se1, Se2 and Se5 have 2 In at 2.68 to 2.71 Å (102 to 106° apart) and 4 K at 3.39 to 3.73 Å. Se3 and Se4 have 2 In at 2.68 to 2.69 Å (102 to 104° apart) and 3 K at 3.36 to 3.80 Å.", "DFT ends in this structure from a learned potential's guess, which lay near the starting structure.", "Formation energy: −0.951 eV per atom, from bcc K (space group Im-3m), tetragonal In (space group I4/mmm) and trigonal Se (space group P3_121).", "Magnetism: no moments survive from a start with parallel spins.", "Band gap (vdW-DF2): 1.01 eV, direct, at Γ."]}, "run_times": {"this_calculation": ["The learned potential PET-MAD, first guess at the structure, which DFT may not use (32 atoms): 15 s on 4 vCPUs (AMD EPYC).", "VASP, vdW-DF2 single point, 2 runs (32 atoms): 3.3 min (9 k-points, spin-polarised, light settings) and 9.1 min (24 k-points) on 32 vCPUs.", "The learned potential PET-OMat, finite-difference Hessian to precondition DFT's relaxation (32 atoms): 13 s on 4 vCPUs (AMD EPYC).", "VASP, vdW-DF2 relaxation (32 atoms, 9 k-points, 14 steps): 50 min on 32 vCPUs (AMD EPYC).", "VASP, vdW-DF2 single point with band energies (32 atoms, 12 k-points, bands at 42 k-points): 23 min on 32 vCPUs (AMD EPYC).", "Together these used 45 vCPU-hours."]}}